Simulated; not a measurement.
{"subject": "A step of wet etching: the Si–N bond of Si(CH₃)(NH₂)₂–NHSiH₃, attacked in water by HF₂⁻, with 3 further water molecules", "context": "The cluster is a free molecule that stands for one site of SiCN, with no lattice to hold it. The etchant is met in buffered and dilute HF. Clusters and etchants are crossed systematically, so this needn't be a workable etch, and one step's rate isn't a film's etch rate.", "cluster_smiles": "C[Si:1](N)(N)[NH:2][SiH3]", "etchant_smiles": "[F-:3].F", "numbered_atoms": "1 is the centre, 2 leaves it, and 3 or an atom like it attacks. Protons on N, O, S and halogens are free to move, so the names are of the starting forms.", "total_charge": -1, "method": {"search": "A learned potential (OrbMol-v2), with a correction for the solvent that we fitted to DFT, searched at random for the complexes, intermediates and saddles, with protons passing directly or by way of the other molecules. It kept only paths on which the named etchant breaks the named bond, though a water may bind the centre too, and which leave the cluster's other bonds whole. So an attack by another of the molecules, on another bond or on a capping group may be faster. Most of that search ran on a quicker network that we taught to copy the potential, which then refined the lowest. All structures are closed shells, so no path by way of radicals, or of the solid's own electrons and holes, was searched.", "structures_and_vibrations": "B3LYP-D4 in PySCF, in a C-PCM continuum of water with SMD's radii (but at least 2 Å for metals), then converged the lowest candidates, followed each saddle downhill to both its ends by relaxations in short steps, and gave the vibrations, by differences of its forces. Its basis is def2-SVP on H to F, and def2-TZVP on heavier atoms without the main groups' f functions, with diffuse functions on N, chalcogens and halogens. Every structure, vibration and energy here is from DFT or beyond. ", "energies": "Final energies are single points by PySCF, in the def2-TZVPD basis with density fitting, in SMD's continuum of water at 25 °C, with SMD18's radii for Br and I and at least 2 Å for each metal. Elements past Kr have def2's scalar-relativistic core potentials, and there is no other relativity, no spin–orbit coupling and no counterpoise correction. The second continuum is C-PCM, with 1.2 times the van der Waals radii (1.32 Å for H, and at least 2.4 Å for metals) and no surface tensions. The values in a vacuum are on the same structures. There most ions with two or more negative charges don't bind their last electrons, which only the basis holds in. CCSD(T) is a composite estimate of its basis limit in a vacuum, with ωB97M-V's solvation energy added: Hartree–Fock in quadruple zeta, MP2's correlation extrapolated from triple and quadruple zeta (both by PySCF), and Psi4's DLPNO-CCSD(T) less its local MP2 in triple zeta, with its normal cut-offs, but for a tight one on pairs and looser ones on triples. The bases are jun-cc-pV(n+d)Z for H, B to F and Al to Cl, cc-pwCVnZ for the d block, and aug-cc-pwCVnZ less its highest diffuse shell for the heavier p block, with core potentials from Cu on. The d block's outer cores and the heavier p block's d shells are correlated, and other cores are frozen. On 14 small reactions of ours, the local approximation was 0.014 eV (0.6% of their mean size) from canonical CCSD(T) on average, and at most 0.04 eV (3%), and bound every complex a little too weakly.", "charges_and_bond_orders": "Charges, Wiberg's bond orders (both in intrinsic atomic orbitals) and frontier levels are ωB97M-V's in SMD. Atoms are numbered by their lines in that point's own structure, and angles are in degrees.", "free_energies": "A free energy adds to each method's energy the zero-point and thermal terms of a rigid rotor and harmonic oscillator, with Grimme's free-rotor entropy for soft modes, at 1 mol/L. Each state is the lowest arrangement that was found for it, with no symmetry number or entropy of conformers, so values are for one bond. Changes of conformer and of hydrogen bonds, the moves of protons away from an intermediate's centre or within the reactants' and products' complexes, and a metal's uptake of water are all taken to be fast.", "barriers_and_rates": "The barrier is the largest rise in free energy along the path, from the separate reactants, their complex, or any intermediate that is reached before that rise's top. B3LYP-D4, with estimated thermal terms, judges which minima off the path are so reached. But where such a minimum seemed deep enough to raise the barrier, and its way in lay within about 30 kJ/mol of that top, ωB97M-V at 25 °C settles it for all methods. Every method's barrier is along the path that is lowest by ωB97M-V, which needn't be its own lowest. Rates are Eyring's, with no tunnelling or recrossing. The continuum is that of pure water at 25 °C at every temperature, which is a rough stand-in for a hot or concentrated bath, and its own entropy is counted in the energy. Bringing molecules together costs a gas's entropy here, so a barrier from the separate reactants probably grows too fast with temperature, by roughly 15 kJ/mol in 100 K, and these rates give no reliable activation energy."}, "known_errors": "These calculations missed their check against measurements, in every method. On 31 measured rates of molecules in water, ωB97M-V's barriers are 13 kJ/mol (17%) off on average, which is over a hundredfold in rate. It orders 49 of 53 clearly different pairs of molecules' rates rightly, but its differences are about as far off as the measured ones are large. Against 19 etch rates of Si, Ge and their compounds, each taken as one site's barrier, it's 27 kJ/mol (30%) off, and orders only 16 of 21 clear pairs rightly, so it doesn't predict selectivities. Its 22 activation energies are 30 kJ/mol (51%) too low on average. No molecule tested an oxidation, fluoride's attack on Si, or any bond of Si or Ge but Si–O, and nothing tested HfO₂, ZrO₂, a low-k film or any III–V compound but AlN. For Si–N bonds, ωB97M-V's barriers are 38 kJ/mol (40%) too low on average against six etch rates of silicon nitride, and they wrongly make it faster than silica in dilute HF. In our own tests, three new searches in place of the one, with an earlier and less thorough way of following them up, moved 102 barriers by 4 kJ/mol (6%) on average, 13 of them by over 10, and by at most 26. Converging and vibrating the structures again in a triple-zeta basis on every atom moved 21 smaller cases' barriers by 1.2 kJ/mol (1.4%) on average, and by at most 4. The forces leave out the grid's response. Adding it, on a finer grid, moved 34 structures' free energies by 0.3 kJ/mol on average (0.4% of a typical barrier), and by at most 3.", "separate_reactants": {"about": "The zero of every level is the cluster alone at 1 mol/L, and the etchant together with its waters at 1 mol/L, each in the continuum. The etchant's waters are arranged as in a further search, for forms with fewer hydrogen bonds, whose softer vibrations lower the free energy. ", "cluster": {"centre": "Si2", "centre's_charge": 1.68, "centre's_neighbours": [{"atoms": "Si2–N5", "group": "NH(Si), which leaves", "length_ang": 1.739, "bond_order": 0.75, "charge": -1.2, "hydrogen_bonds_accepted": 0}, {"atoms": "Si2–C1", "group": "CH₃", "length_ang": 1.864, "bond_order": 0.79, "charge": -0.93, "angle_from_the_leaving_atom": 107}, {"atoms": "Si2–N3", "group": "NH₂", "length_ang": 1.724, "bond_order": 0.81, "charge": -1.04, "hydrogen_bonds_accepted": 0, "angle_from_the_leaving_atom": 103}, {"atoms": "Si2–N4", "group": "NH₂", "length_ang": 1.727, "bond_order": 0.82, "charge": -1.05, "hydrogen_bonds_accepted": 0, "angle_from_the_leaving_atom": 118}], "highest_filled_eV": -9.227, "lowest_empty_eV": 0.889}, "etchant_with_its_waters": {"molecules": "HF₂⁻ + 3 H₂O", "highest_filled_eV": -11.33, "imaginary_modes_counted_as_real_per_cm": ["52i"]}}, "mechanism": "associative: the centre takes a new group, and the bond breaks afterwards", "lowest_path_found": [{"point": "the reactants' complex", "molecules": "Si₂CH₁₂N₃⁺ + 2 F⁻ + 3 H₂O", "free_energy_at_25_C_kJ_per_mol": {"ωB97M-V": 31.2, "PBE0-D3(BJ)": 22.9, "r²SCAN-D4": 18.3, "LC-ωPBE-D3(BJ)": 27.9, "ωB97M-V in C-PCM": 41.7}, "energy_without_thermal_terms_by_ωB97M-V_kJ_per_mol": -56.6, "centre": "Si2", "centre's_charge": 1.71, "centre's_neighbours": [{"atoms": "Si2–N5", "group": "NH(Si), which leaves", "length_ang": 1.703, "bond_order": 0.85, "charge": -1.19, "hydrogen_bonds_accepted": 0}, {"atoms": "Si2–C1", "group": "CH₃", "length_ang": 1.848, "bond_order": 0.83, "charge": -0.92, "angle_from_the_leaving_atom": 112}, {"atoms": "Si2–N3", "group": "NH₂", "length_ang": 1.722, "bond_order": 0.83, "charge": -1.01, "hydrogen_bonds_accepted": 1, "angle_from_the_leaving_atom": 109}, {"atoms": "Si2–N4", "group": "NH₃", "length_ang": 1.826, "bond_order": 0.59, "charge": -0.83, "hydrogen_bonds_accepted": 0, "angle_from_the_leaving_atom": 108}]}, {"point": "saddle 1", "what": "Between the two ends of its descents, Si2–F8 forms.", "unstable_mode_per_cm": "92i", "that_mode_mostly_changes": ["Si2–F8"], "free_energy_at_25_C_kJ_per_mol": {"ωB97M-V": 42.5, "PBE0-D3(BJ)": 47.2, "r²SCAN-D4": 35.1, "LC-ωPBE-D3(BJ)": 47.1, "ωB97M-V in C-PCM": 56.4}, "energy_without_thermal_terms_by_ωB97M-V_kJ_per_mol": -51.2, "centre": "Si2", "centre's_charge": 1.68, "centre's_neighbours": [{"atoms": "Si2–N5", "group": "NH(Si), which leaves", "length_ang": 1.717, "bond_order": 0.82, "charge": -1.17, "hydrogen_bonds_accepted": 0}, {"atoms": "Si2–C1", "group": "CH₃", "length_ang": 1.856, "bond_order": 0.84, "charge": -0.89, "angle_from_the_leaving_atom": 122}, {"atoms": "Si2–N3", "group": "NH₂", "length_ang": 1.76, "bond_order": 0.76, "charge": -1.02, "hydrogen_bonds_accepted": 1, "angle_from_the_leaving_atom": 107}, {"atoms": "Si2–N4", "group": "NH₃", "length_ang": 1.851, "bond_order": 0.57, "charge": -0.78, "hydrogen_bonds_accepted": 0, "angle_from_the_leaving_atom": 110}, {"atoms": "Si2–F8", "group": "F", "length_ang": 2.31, "bond_order": 0.15, "charge": -0.67, "hydrogen_bonds_accepted": 2, "angle_from_the_leaving_atom": 79}]}, {"point": "intermediate 1", "what": "an adduct", "molecules": "Si₂CH₁₂N₃F + F⁻ + 3 H₂O", "free_energy_at_25_C_kJ_per_mol": {"ωB97M-V": -16.1, "PBE0-D3(BJ)": -12.1, "r²SCAN-D4": -23.7, "LC-ωPBE-D3(BJ)": -11.6, "ωB97M-V in C-PCM": -4.6}, "energy_without_thermal_terms_by_ωB97M-V_kJ_per_mol": -106.2, "centre": "Si2", "centre's_charge": 1.71, "centre's_neighbours": [{"atoms": "Si2–N5", "group": "NH(Si), which leaves", "length_ang": 1.744, "bond_order": 0.76, "charge": -1.18, "hydrogen_bonds_accepted": 0}, {"atoms": "Si2–C1", "group": "CH₃", "length_ang": 1.881, "bond_order": 0.77, "charge": -0.92, "angle_from_the_leaving_atom": 119}, {"atoms": "Si2–N3", "group": "NH₃", "length_ang": 2.043, "bond_order": 0.4, "charge": -0.78, "hydrogen_bonds_accepted": 0, "angle_from_the_leaving_atom": 88}, {"atoms": "Si2–N4", "group": "NH₂", "length_ang": 1.756, "bond_order": 0.75, "charge": -1.0, "hydrogen_bonds_accepted": 1, "angle_from_the_leaving_atom": 120}, {"atoms": "Si2–F7", "group": "F", "length_ang": 1.747, "bond_order": 0.45, "charge": -0.65, "hydrogen_bonds_accepted": 0, "angle_from_the_leaving_atom": 90}]}, {"point": "saddle 2", "what": "Between the two ends of its descents, H25 moves from O10 to O9 and H26 moves from O9 to N5.", "unstable_mode_per_cm": "882i", "that_mode_mostly_changes": ["O10–H25", "O9–H25"], "free_energy_at_25_C_kJ_per_mol": {"ωB97M-V": 59.2, "PBE0-D3(BJ)": 53.0, "r²SCAN-D4": 38.8, "LC-ωPBE-D3(BJ)": 57.8, "ωB97M-V in C-PCM": 63.7}, "energy_without_thermal_terms_by_ωB97M-V_kJ_per_mol": -22.8, "note": "By ωB97M-V, with the thermal terms, it lies under a neighbouring minimum, and so is no barrier from that side.", "centre": "Si2", "centre's_charge": 1.71, "centre's_neighbours": [{"atoms": "Si2–N5", "group": "NH₂(Si), which leaves", "length_ang": 1.86, "bond_order": 0.56, "charge": -1.0, "hydrogen_bonds_accepted": 0}, {"atoms": "Si2–C1", "group": "CH₃", "length_ang": 1.872, "bond_order": 0.8, "charge": -0.91, "angle_from_the_leaving_atom": 112}, {"atoms": "Si2–N3", "group": "NH₃", "length_ang": 1.994, "bond_order": 0.44, "charge": -0.79, "hydrogen_bonds_accepted": 0, "angle_from_the_leaving_atom": 86}, {"atoms": "Si2–N4", "group": "NH₂", "length_ang": 1.711, "bond_order": 0.87, "charge": -1.02, "hydrogen_bonds_accepted": 0, "angle_from_the_leaving_atom": 121}, {"atoms": "Si2–F7", "group": "F", "length_ang": 1.737, "bond_order": 0.46, "charge": -0.65, "hydrogen_bonds_accepted": 0, "angle_from_the_leaving_atom": 88}], "other_changing_bonds": [{"atoms": "N5–H26", "length_ang": 1.078, "bond_order": 0.7}, {"atoms": "O9–H25", "length_ang": 1.212, "bond_order": 0.44}, {"atoms": "O10–H25", "length_ang": 1.214, "bond_order": 0.43}]}, {"point": "intermediate 2", "what": "an adduct", "molecules": "Si₂CH₁₃N₃F⁺ + F⁻ + OH⁻ + 2 H₂O", "free_energy_at_25_C_kJ_per_mol": {"ωB97M-V": 62.5, "PBE0-D3(BJ)": 58.7, "r²SCAN-D4": 46.6, "LC-ωPBE-D3(BJ)": 62.4, "ωB97M-V in C-PCM": 67.6}, "energy_without_thermal_terms_by_ωB97M-V_kJ_per_mol": -27.9, "centre": "Si2", "centre's_charge": 1.71, "centre's_neighbours": [{"atoms": "Si2–N5", "group": "NH₂(Si), which leaves", "length_ang": 1.869, "bond_order": 0.55, "charge": -0.99, "hydrogen_bonds_accepted": 0}, {"atoms": "Si2–C1", "group": "CH₃", "length_ang": 1.872, "bond_order": 0.8, "charge": -0.91, "angle_from_the_leaving_atom": 112}, {"atoms": "Si2–N3", "group": "NH₃", "length_ang": 1.982, "bond_order": 0.45, "charge": -0.8, "hydrogen_bonds_accepted": 0, "angle_from_the_leaving_atom": 86}, {"atoms": "Si2–N4", "group": "NH₂", "length_ang": 1.711, "bond_order": 0.88, "charge": -1.02, "hydrogen_bonds_accepted": 0, "angle_from_the_leaving_atom": 121}, {"atoms": "Si2–F7", "group": "F", "length_ang": 1.739, "bond_order": 0.46, "charge": -0.65, "hydrogen_bonds_accepted": 0, "angle_from_the_leaving_atom": 88}]}, {"point": "saddle 3", "what": "Between the two ends of its descents, H23 moves from N3 to O9.", "unstable_mode_per_cm": "802i", "that_mode_mostly_changes": ["O9–H23", "N3–H23"], "free_energy_at_25_C_kJ_per_mol": {"ωB97M-V": 57.3, "PBE0-D3(BJ)": 51.2, "r²SCAN-D4": 39.2, "LC-ωPBE-D3(BJ)": 56.3, "ωB97M-V in C-PCM": 60.4}, "energy_without_thermal_terms_by_ωB97M-V_kJ_per_mol": -23.5, "note": "By ωB97M-V, with the thermal terms, it lies under a neighbouring minimum, and so is no barrier from that side.", "centre": "Si2", "centre's_charge": 1.72, "centre's_neighbours": [{"atoms": "Si2–N5", "group": "NH₂(Si), which leaves", "length_ang": 2.09, "bond_order": 0.37, "charge": -0.98, "hydrogen_bonds_accepted": 0}, {"atoms": "Si2–C1", "group": "CH₃", "length_ang": 1.875, "bond_order": 0.79, "charge": -0.92, "angle_from_the_leaving_atom": 90}, {"atoms": "Si2–N3", "group": "NH₃", "length_ang": 1.814, "bond_order": 0.62, "charge": -0.88, "hydrogen_bonds_accepted": 0, "angle_from_the_leaving_atom": 85}, {"atoms": "Si2–N4", "group": "NH₂", "length_ang": 1.716, "bond_order": 0.85, "charge": -1.03, "hydrogen_bonds_accepted": 0, "angle_from_the_leaving_atom": 87}, {"atoms": "Si2–F7", "group": "F", "length_ang": 1.726, "bond_order": 0.48, "charge": -0.66, "hydrogen_bonds_accepted": 0, "angle_from_the_leaving_atom": 174}], "other_changing_bonds": [{"atoms": "N3–H23", "length_ang": 1.222, "bond_order": 0.51}, {"atoms": "O9–H23", "length_ang": 1.303, "bond_order": 0.36}]}, {"point": "intermediate 3", "what": "an adduct", "molecules": "Si₂CH₁₂N₃F + F⁻ + 3 H₂O", "free_energy_at_25_C_kJ_per_mol": {"ωB97M-V": 16.7, "PBE0-D3(BJ)": 22.2, "r²SCAN-D4": 12.6, "LC-ωPBE-D3(BJ)": 21.8, "ωB97M-V in C-PCM": 27.9}, "energy_without_thermal_terms_by_ωB97M-V_kJ_per_mol": -64.6, "centre": "Si2", "centre's_charge": 1.72, "centre's_neighbours": [{"atoms": "Si2–N5", "group": "NH₂(Si), which leaves", "length_ang": 2.176, "bond_order": 0.31, "charge": -0.96, "hydrogen_bonds_accepted": 0}, {"atoms": "Si2–C1", "group": "CH₃", "length_ang": 1.879, "bond_order": 0.77, "charge": -0.92, "angle_from_the_leaving_atom": 86}, {"atoms": "Si2–N3", "group": "NH₂", "length_ang": 1.752, "bond_order": 0.76, "charge": -1.0, "hydrogen_bonds_accepted": 1, "angle_from_the_leaving_atom": 86}, {"atoms": "Si2–N4", "group": "NH₂", "length_ang": 1.735, "bond_order": 0.8, "charge": -1.04, "hydrogen_bonds_accepted": 0, "angle_from_the_leaving_atom": 86}, {"atoms": "Si2–F8", "group": "F", "length_ang": 1.72, "bond_order": 0.49, "charge": -0.66, "hydrogen_bonds_accepted": 0, "angle_from_the_leaving_atom": 177}]}, {"point": "saddle 4", "what": "Between the two ends of its descents, Si2–N5 breaks.", "unstable_mode_per_cm": "101i", "that_mode_mostly_changes": ["Si2–N5"], "free_energy_at_25_C_kJ_per_mol": {"ωB97M-V": 28.8, "PBE0-D3(BJ)": 32.1, "r²SCAN-D4": 24.6, "LC-ωPBE-D3(BJ)": 33.8, "ωB97M-V in C-PCM": 43.3}, "energy_without_thermal_terms_by_ωB97M-V_kJ_per_mol": -56.9, "centre": "Si2", "centre's_charge": 1.75, "centre's_neighbours": [{"atoms": "Si2–N5", "group": "NH₂(Si), which leaves", "length_ang": 2.524, "bond_order": 0.18, "charge": -1.0, "hydrogen_bonds_accepted": 0}, {"atoms": "Si2–C1", "group": "CH₃", "length_ang": 1.861, "bond_order": 0.81, "charge": -0.91, "angle_from_the_leaving_atom": 84}, {"atoms": "Si2–N3", "group": "NH₂", "length_ang": 1.737, "bond_order": 0.78, "charge": -1.01, "hydrogen_bonds_accepted": 1, "angle_from_the_leaving_atom": 82}, {"atoms": "Si2–N4", "group": "NH₂", "length_ang": 1.745, "bond_order": 0.77, "charge": -1.0, "hydrogen_bonds_accepted": 1, "angle_from_the_leaving_atom": 82}, {"atoms": "Si2–F8", "group": "F", "length_ang": 1.678, "bond_order": 0.54, "charge": -0.63, "hydrogen_bonds_accepted": 0, "angle_from_the_leaving_atom": 177}]}, {"point": "the products' complex", "molecules": "SiCH₇N₂F + SiH₅N + F⁻ + 3 H₂O", "free_energy_at_25_C_kJ_per_mol": {"ωB97M-V": 3.0, "PBE0-D3(BJ)": 0.3, "r²SCAN-D4": -8.2, "LC-ωPBE-D3(BJ)": 10.9, "ωB97M-V in C-PCM": 6.6}, "energy_without_thermal_terms_by_ωB97M-V_kJ_per_mol": -77.8, "centre": "Si2", "centre's_charge": 1.8, "centre's_neighbours": [{"atoms": "Si2–N5", "group": "NH₂(Si), which leaves", "length_ang": 5.337, "bond_order": 0, "charge": -1.02, "hydrogen_bonds_accepted": 1}, {"atoms": "Si2–C1", "group": "CH₃", "length_ang": 1.848, "bond_order": 0.8, "charge": -0.94}, {"atoms": "Si2–N3", "group": "NH₂", "length_ang": 1.714, "bond_order": 0.82, "charge": -1.03, "hydrogen_bonds_accepted": 1}, {"atoms": "Si2–N4", "group": "NH₂", "length_ang": 1.713, "bond_order": 0.82, "charge": -1.04, "hydrogen_bonds_accepted": 1}, {"atoms": "Si2–F7", "group": "F", "length_ang": 1.642, "bond_order": 0.59, "charge": -0.6, "hydrogen_bonds_accepted": 0}], "imaginary_modes_counted_as_real_per_cm": ["13i"]}], "another_path": {"mechanism": "associative: the centre takes a new group, and the bond breaks afterwards", "points": ["the reactants' complex", "saddle 1", "intermediate 1", "saddle 2", "intermediate 2", {"point": "saddle 5", "what": "Between the two ends of its descents, Si2–N5 breaks and H23 moves from N4 to O11.", "unstable_mode_per_cm": "763i", "that_mode_mostly_changes": ["O11–H23", "N4–H23"], "free_energy_at_25_C_kJ_per_mol": {"ωB97M-V": 63.8, "PBE0-D3(BJ)": 55.6, "r²SCAN-D4": 45.7, "LC-ωPBE-D3(BJ)": 62.1, "ωB97M-V in C-PCM": 75.3}, "energy_without_thermal_terms_by_ωB97M-V_kJ_per_mol": -20.2, "centre": "Si2", "centre's_charge": 1.73, "centre's_neighbours": [{"atoms": "Si2–N5", "group": "NH₂(Si), which leaves", "length_ang": 2.175, "bond_order": 0.32, "charge": -0.96, "hydrogen_bonds_accepted": 0}, {"atoms": "Si2–C1", "group": "CH₃", "length_ang": 1.867, "bond_order": 0.81, "charge": -0.91, "angle_from_the_leaving_atom": 89}, {"atoms": "Si2–N3", "group": "NH₂", "length_ang": 1.733, "bond_order": 0.81, "charge": -1.0, "hydrogen_bonds_accepted": 1, "angle_from_the_leaving_atom": 86}, {"atoms": "Si2–N4", "group": "NH₃", "length_ang": 1.806, "bond_order": 0.65, "charge": -0.88, "hydrogen_bonds_accepted": 0, "angle_from_the_leaving_atom": 83}, {"atoms": "Si2–F7", "group": "F", "length_ang": 1.706, "bond_order": 0.51, "charge": -0.65, "hydrogen_bonds_accepted": 0, "angle_from_the_leaving_atom": 174}], "other_changing_bonds": [{"atoms": "N4–H23", "length_ang": 1.211, "bond_order": 0.52}, {"atoms": "O11–H23", "length_ang": 1.318, "bond_order": 0.35}]}, "the products' complex"]}, "net_reaction": {"about": "That bond's reaction with the neutral reagent, between separate molecules in the continuum with no explicit water, each at 1 mol/L but for water, which is pure. Against eight measured equilibria, ωB97M-V's net reactions are 28 kJ/mol (109%) too favourable for the four in which HF replaces a borate's OH, and 6 (47%) off on average for the rest. Against the NBS tables (Wagman et al., J. Phys. Chem. Ref. Data 11, Suppl. 2, 1982), ωB97M-V in SMD hydrates a lone HF 14 kJ/mol (43%) too weakly, and a water 4 kJ/mol (16%) too strongly, which by itself makes the side with HF too high.", "smiles": "C[Si](N)(N)N[SiH3] + F >> C[Si](N)(N)F + N[SiH3]", "free_energy_at_25_C_kJ_per_mol": {"ωB97M-V": -87.0, "PBE0-D3(BJ)": -81.7, "r²SCAN-D4": -90.6, "LC-ωPBE-D3(BJ)": -82.3, "CCSD(T)": -84.4, "ωB97M-V in C-PCM": -87.7}, "energy_without_thermal_terms_by_ωB97M-V_kJ_per_mol": -80.1}, "other_saddles_or_held_points": {"about": "These are the structures' own B3LYP-D4 energies, with no thermal terms, above the reactants' complex. None is on the paths above.", "list": [{"between": ["intermediate 1", "an adduct"], "is_a_saddle": true, "energy_kJ_per_mol": 18.0, "changing_bonds_ang": ["N–H 1.22", "O–H 1.31"]}, {"between": ["an adduct", "an adduct"], "is_a_saddle": true, "energy_kJ_per_mol": 57.9, "changing_bonds_ang": ["N–H 1.21", "O–H 1.32"]}, {"between": ["an adduct", "an adduct"], "is_a_saddle": true, "energy_kJ_per_mol": 61.5, "changing_bonds_ang": ["Si–F 2.45"]}, {"between": ["the products' complex", "an adduct"], "is_a_saddle": true, "energy_kJ_per_mol": 65.5, "changing_bonds_ang": ["Si–N 2.56"]}, {"between": ["an adduct", "an adduct"], "is_a_saddle": true, "energy_kJ_per_mol": 67.2, "changing_bonds_ang": ["N–H 1.28", "O–H 1.23"]}, {"between": ["intermediate 3", "intermediate 1"], "is_a_saddle": true, "energy_kJ_per_mol": 75.7, "changing_bonds_ang": ["N–H 1.27", "O–H 1.25"]}]}, "starts_in_the_search": 9982, "series": ["Si–NHSiH₃, with NH₂ or CH₃ on the centre, in which what changes is the number of CH₃ groups on the centre", "Si(CH₃)(NH₂)₂–NHSiH₃ with each etchant"], "structures_ang": {"the separate cluster": ["C -0.803 -0.212 -2.099", "Si 0.226 -0.008 -0.558", "N 0.788 1.567 -0.137", "N 1.670 -0.920 -0.812", "N -0.777 -0.439 0.795", "Si -0.579 0.009 2.448", "H -1.707 0.415 -2.049", "H -0.234 0.074 -2.998", "H -1.126 -1.260 -2.221", "H 0.125 2.284 0.151", "H 1.556 1.983 -0.659", "H 1.611 -1.806 -1.311", "H 2.357 -0.991 -0.062", "H -1.529 -1.103 0.607", "H 0.823 -0.178 2.911", "H -0.931 1.430 2.718", "H -1.470 -0.845 3.276"], "the reactants' complex": ["C 1.278 2.456 0.469", "Si 0.428 0.848 0.791", "N 0.263 0.330 2.425", "N 1.527 -0.402 0.040", "N -1.091 0.754 0.027", "Si -2.549 -0.098 0.405", "F 0.531 -2.875 0.039", "F 1.366 0.023 -2.575", "O -0.121 -2.208 -2.450", "O -0.538 1.754 -2.770", "O -0.443 -2.518 2.441", "H 0.724 3.283 0.941", "H 1.342 2.655 -0.613", "H 2.302 2.446 0.879", "H 1.120 0.262 2.976", "H -0.443 0.810 2.985", "H 2.481 -0.392 0.418", "H 1.158 -1.394 0.121", "H -1.088 1.181 -0.911", "H -2.800 -0.051 1.865", "H -2.535 -1.525 -0.010", "H -3.666 0.570 -0.310", "H 1.589 -0.215 -1.003", "H 0.417 -1.386 -2.557", "H 0.083 -2.506 -1.528", "H -1.178 1.402 -3.405", "H 0.203 1.080 -2.747", "H -0.259 -1.556 2.526", "H -0.103 -2.725 1.529"], "saddle 1": ["C -0.975 1.392 0.026", "Si 0.061 0.162 -0.901", "N 0.883 1.190 -2.069", "N 1.613 -0.405 -0.067", "N -0.643 -1.142 -1.769", "Si -1.416 -2.584 -1.205", "F 2.266 1.357 1.787", "F -0.649 -1.192 0.832", "O 0.419 -0.059 3.090", "O -2.931 -0.978 2.118", "O 2.374 2.989 -0.318", "H -1.105 2.304 -0.578", "H -0.491 1.678 0.971", "H -1.964 0.979 0.265", "H 0.286 1.835 -2.588", "H 1.520 0.747 -2.733", "H 2.391 -0.503 -0.729", "H 1.930 0.283 0.683", "H -0.552 -1.070 -2.782", "H -1.800 -3.300 -2.461", "H -2.681 -2.380 -0.461", "H -0.545 -3.528 -0.462", "H 1.469 -1.308 0.393", "H 0.001 -0.498 2.317", "H 1.112 0.519 2.684", "H -2.080 -1.043 1.610", "H -2.752 -0.320 2.806", "H 1.898 2.421 -0.972", "H 2.360 2.451 0.513"], "intermediate 1": ["C 0.717 2.924 0.104", "Si 0.035 1.237 0.584", "N 1.144 0.397 -0.911", "N 0.923 0.213 1.702", "N -1.392 0.638 -0.220", "Si -3.000 0.722 0.380", "F -0.959 1.826 1.895", "F 0.705 -2.421 -1.152", "O -1.313 -1.576 -2.568", "O -0.244 -2.375 1.344", "O 3.127 -2.509 -0.148", "H 1.817 2.935 0.178", "H 0.325 3.732 0.740", "H 0.461 3.160 -0.942", "H 2.146 0.560 -0.786", "H 0.901 0.803 -1.819", "H 1.877 -0.063 1.476", "H 0.876 0.482 2.683", "H -1.291 0.071 -1.062", "H -3.875 0.052 -0.624", "H -3.509 2.110 0.547", "H -3.221 0.023 1.676", "H 1.010 -0.627 -0.997", "H -2.114 -1.936 -2.159", "H 0.050 -2.481 0.407", "H -0.562 -1.942 -2.026", "H 0.103 -1.474 1.566", "H 2.212 -2.495 -0.536", "H 3.051 -1.990 0.666"], "saddle 2": ["C -0.651 2.822 0.019", "Si -0.992 1.034 -0.416", "N 0.868 0.808 -1.097", "N -1.571 0.434 -1.911", "N -0.494 -0.133 0.944", "Si -1.492 -0.204 2.428", "F -2.601 1.027 0.238", "F 2.031 0.507 1.456", "O -0.424 -2.619 -0.153", "O 1.387 -1.976 -1.628", "O 3.251 -1.528 0.325", "H -0.108 3.338 -0.789", "H -0.014 2.869 0.919", "H -1.574 3.380 0.232", "H 1.542 0.970 -0.332", "H 1.078 1.466 -1.851", "H -2.562 0.293 -2.083", "H -0.991 0.161 -2.697", "H 0.514 0.076 1.218", "H -0.683 -0.952 3.421", "H -2.742 -0.941 2.167", "H -1.738 1.162 2.931", "H 1.063 -0.149 -1.452", "H -0.074 -3.256 0.486", "H 0.483 -2.358 -0.913", "H -0.459 -1.128 0.530", "H 1.501 -2.603 -2.356", "H 2.817 -0.759 0.782", "H 2.633 -1.741 -0.420"], "intermediate 2": ["C -0.645 2.820 0.005", "Si -0.982 1.029 -0.419", "N 0.866 0.789 -1.093", "N -1.570 0.408 -1.901", "N -0.486 -0.124 0.966", "Si -1.492 -0.165 2.452", "F -2.590 1.030 0.243", "F 2.007 0.495 1.499", "O -0.426 -2.711 -0.178", "O 1.441 -1.891 -1.682", "O 3.190 -1.563 0.326", "H -0.081 3.327 -0.794", "H -0.028 2.873 0.919", "H -1.570 3.383 0.194", "H 1.543 0.974 -0.338", "H 1.070 1.435 -1.860", "H -2.561 0.265 -2.068", "H -0.992 0.114 -2.681", "H 0.527 0.091 1.243", "H -0.688 -0.901 3.457", "H -2.745 -0.900 2.198", "H -1.723 1.213 2.923", "H 1.073 -0.182 -1.435", "H -0.041 -3.354 0.434", "H 0.342 -2.454 -0.832", "H -0.451 -1.101 0.572", "H 1.652 -2.383 -2.487", "H 2.774 -0.794 0.794", "H 2.588 -1.725 -0.457"], "saddle 3": ["C -1.137 2.441 -0.847", "Si -0.003 0.991 -1.201", "N -0.866 -0.597 -1.365", "N 1.711 1.052 -1.159", "N 0.062 0.535 0.838", "Si 0.384 1.789 2.052", "F 0.000 1.193 -2.915", "F -2.312 -0.767 1.058", "O 0.577 -2.596 -0.849", "O -1.314 -3.190 1.063", "O 2.129 -1.643 1.035", "H -1.568 2.850 -1.773", "H -1.965 2.151 -0.181", "H -0.587 3.258 -0.351", "H -1.602 -0.714 -0.644", "H -1.301 -0.699 -2.284", "H 2.297 0.824 -0.365", "H 2.245 1.167 -2.015", "H -0.862 0.080 1.048", "H 1.406 2.729 1.542", "H -0.880 2.502 2.331", "H 0.883 1.151 3.294", "H -0.139 -1.562 -1.188", "H 0.880 -3.076 -1.633", "H -0.626 -3.105 0.359", "H 0.761 -0.223 0.945", "H -1.724 -2.283 1.097", "H 1.948 -2.184 1.817", "H 1.602 -2.074 0.291"], "intermediate 3": ["C -1.019 0.219 2.155", "Si 0.433 1.152 1.411", "N 1.811 0.192 0.910", "N 0.250 2.816 0.957", "N -0.428 0.671 -0.529", "Si 0.192 1.443 -2.005", "F -0.481 -2.154 -0.892", "F 1.195 1.558 2.898", "O 1.136 -2.568 1.179", "O -3.024 -1.948 -0.377", "O 1.599 -1.868 -2.437", "H -0.945 0.167 3.252", "H -1.968 0.721 1.903", "H -1.081 -0.810 1.768", "H 2.674 0.394 1.413", "H 2.029 0.085 -0.078", "H 0.410 3.519 1.674", "H -0.457 3.135 0.301", "H -0.397 -0.365 -0.611", "H -0.352 2.817 -2.061", "H 1.668 1.467 -1.951", "H -0.249 0.693 -3.205", "H -1.425 0.886 -0.422", "H 0.492 -2.535 0.431", "H 1.437 -1.625 1.216", "H -3.492 -2.385 -1.103", "H -2.058 -2.052 -0.596", "H 1.269 -1.631 -3.315", "H 0.782 -1.994 -1.884"], "saddle 4": ["C -0.697 -0.465 1.403", "Si 0.780 0.655 1.228", "N 2.308 -0.120 0.948", "N 0.483 2.298 0.722", "N 0.507 0.206 -1.240", "Si -0.941 0.779 -2.043", "F 0.590 -2.623 -1.521", "F 1.033 1.018 2.847", "O 1.845 -2.964 0.736", "O -1.962 -2.829 -1.534", "O -2.254 2.967 0.954", "H -0.651 -0.967 2.383", "H -1.629 0.120 1.369", "H -0.749 -1.238 0.628", "H 3.028 0.093 1.640", "H 2.723 -0.085 0.019", "H 0.877 2.996 1.354", "H 0.719 2.563 -0.232", "H 1.353 0.594 -1.668", "H -1.122 0.191 -3.397", "H -2.124 0.437 -1.224", "H -0.833 2.251 -2.182", "H 0.594 -0.828 -1.294", "H 1.354 -2.898 -0.129", "H 2.041 -2.018 0.938", "H -0.961 -2.747 -1.511", "H -2.272 -2.244 -0.828", "H -2.743 2.152 0.771", "H -1.298 2.704 0.864"], "the products' complex": ["C -2.336 -2.243 -2.239", "Si -1.932 -1.808 -0.489", "N -0.237 -1.893 -0.256", "N -2.444 -0.298 0.137", "N 2.534 0.832 0.764", "Si 4.012 1.733 0.707", "F -2.748 -2.899 0.428", "F -1.045 2.060 -0.703", "O 0.723 0.454 -1.739", "O 0.207 2.307 1.556", "O -1.250 0.225 2.710", "H -3.426 -2.260 -2.393", "H -1.935 -3.236 -2.503", "H -1.901 -1.502 -2.927", "H 0.150 -1.668 0.661", "H 0.274 -2.675 -0.666", "H -1.992 0.558 -0.225", "H -3.449 -0.147 0.227", "H 2.529 -0.018 1.330", "H 5.160 1.032 0.064", "H 3.754 2.977 -0.058", "H 4.410 2.065 2.098", "H 2.072 0.637 -0.134", "H 0.059 1.110 -1.382", "H 0.460 -0.387 -1.305", "H -0.289 2.258 0.687", "H 1.061 1.848 1.362", "H -0.702 0.985 2.402", "H -1.722 -0.044 1.885"], "saddle 5": ["C -1.952 1.072 -1.363", "Si -1.004 0.960 0.242", "N -1.545 0.149 1.674", "N 0.736 1.418 0.082", "N -0.266 -0.987 -0.386", "Si -1.359 -2.277 -0.941", "F -1.435 2.492 0.857", "F 2.611 0.298 1.793", "O 0.721 -0.438 3.409", "O 3.664 -0.655 -0.420", "O 1.692 0.363 -1.994", "H -1.327 0.795 -2.225", "H -2.334 2.090 -1.524", "H -2.819 0.391 -1.348", "H 0.323 -1.321 0.385", "H -2.178 0.678 2.272", "H 0.859 2.432 0.148", "H 1.373 0.999 0.799", "H -0.069 -0.218 2.865", "H -2.531 -2.317 -0.038", "H -0.660 -3.583 -0.906", "H -1.770 -1.953 -2.322", "H 1.204 1.019 -0.961", "H 3.303 -0.322 0.444", "H 3.032 -0.286 -1.088", "H 0.396 -0.735 -1.146", "H -1.838 -0.825 1.644", "H 1.483 -0.177 2.820", "H 1.689 0.937 -2.773"]}, "run_times": ["search by a learned potential (OrbMol-v2) plus a model of solvation (29 atoms): 933 s on 32 vCPUs (AMD EPYC).", "convergence of saddles, with the descents to their ends, by B3LYP-D4 in C-PCM water, in PySCF, 11 runs (29 atoms): 253 to 898 s each on 8 vCPUs (AMD EPYC, Intel Xeon).", "relaxation of the lowest candidates by B3LYP-D4 in C-PCM water, in PySCF, 7 runs (29 atoms): 44 to 638 s each on 8 vCPUs (AMD EPYC, Intel Xeon).", "vibrations by B3LYP-D4 in C-PCM water, in PySCF, 11 runs (17 to 29 atoms): 150 to 2,025 s each on 16 vCPUs (AMD EPYC, Intel Xeon).", "search by a learned potential (OrbMol-v2) plus a model of solvation, 3 runs (12 to 17 atoms): 130 to 333 s each on 16 vCPUs (AMD EPYC).", "relaxation of the lowest candidates by B3LYP-D4 in C-PCM water, in PySCF, 5 runs (2 to 17 atoms): 12 to 327 s each on 4 vCPUs (AMD EPYC).", "vibrations by B3LYP-D4 in C-PCM water, in PySCF, 4 runs (2 to 12 atoms): 7 to 196 s each on 4 vCPUs (AMD EPYC).", "search by a learned potential (OrbMol-v2) plus a model of solvation, 2 runs (2 to 7 atoms): 11 to 22 s each on 4 vCPUs (AMD EPYC).", "def2-TZVPD single points in PySCF, in four functionals in SMD water, and in ωB97M-V also in C-PCM and a vacuum, 15 runs (2 to 29 atoms): 11 to 1,133 s each on 4 vCPUs (AMD EPYC, Intel Xeon)."]}